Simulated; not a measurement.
{"formula": "K2Sn2Si2O7", "space_group": "P-3m1", "property": "lattice thermal conductivity", "of": {"temperature_K": 300}, "method": {"name": "the phonons' Boltzmann equation with three-phonon, four-phonon and isotope scattering, and wave-like tunnelling between branches, on forces from r²SCAN", "program": "The DFT code, phono3py 4.13 and FourPhonon 1.3, with our own scripts for the force constants", "known_error": "In our test of r²SCAN near 300 K on 44 crystals that are bonded in three dimensions, it lay typically 13% above single crystals' measured values and 50% above polycrystals', and one in ten was off by a factor of 2."}, "notes": ["The crystal is taken as perfectly ordered, and any mixing of its elements on one kind of site, as in a solid solution, would usually lower the conductivity, and greatly if their masses differ widely.", "The conductivity is a mean over directions, for the perfect lattice as it is at 0 K, whether or not that survives to this temperature.", "The force constants were fitted to the forces in 88 randomly displaced supercells, with Born charges found by perturbation theory with r²SCAN.", "The strongest bonds set the cubic forces' share, which says little of a loosely held atom.", "The carriers' medians are weighted by the heat that each mode carries, and that of the free path needn't be the product of the other two. These medians follow whichever modes still carry the heat, so more scattering can raise them.", "The carriers' speed along a direction is only its part that way, and the figures that name no direction are of the mean.", "Branches are counted from the lowest at each wavevector.", "The phonons' mesh has 567 wavevectors, and a listed mode's share of the heat is that of all its equivalent wavevectors together. The modes nearest Γ also stand for the longer waves that the mesh misses, so their shares, and those of the lowest frequencies, depend on the mesh.", "Tunnelling between branches is in the conductivity, and is left out of the shares of the heat and of the medians.", "An element's sites are numbered in the order in which the structure lists them.", "Wavevectors q are in the reciprocal axes of the conventional cell.", "The values leave out spin–orbit coupling.", "The remaining notes are on the crystal's structure and ground state.", "The gap in r²SCAN is typically 20 to 30% too narrow, by our tests."], "structure": {"cell": {"a": 5.558, "c": 7.599}, "sites": [["K", "2d", "1/3", "2/3", 0.4073], ["Sn", "2d", "1/3", "2/3", 0.8801], ["Si", "2c", 0, 0, 0.216], ["O", "1a", 0, 0, 0], ["O", "6i", 0.1603, 0.8397, 0.7162]], "relaxed_in": "r²SCAN", "starting_structure": "a calculated one, made by putting other elements into a structure from the Materials Project or the Crystallography Open Database and relaxing it with the learned potential PET-OMat"}, "values": {"conductivity_W_per_m_K": 3.8, "conductivity_by_axis_W_per_m_K": {"a": 4.7, "b": 4.7, "c": 1.9}, "isotopically_pure_conductivity_W_per_m_K": 3.8, "conductivity_in_100_nm_grains_W_per_m_K": 2.9, "conductivity_by_axis_within_one_100_nm_grain_W_per_m_K": {"a": 3.5, "b": 3.5, "c": 1.6}, "frequency_below_which_heat_is_carried_in_100_nm_grains_cm-1": {"50%": 73, "90%": 180}, "percent_of_heat_by_the_lowest_three_branches_in_100_nm_grains": 60, "lattice_thermal_diffusivity_mm2_per_s": 1.9, "isochoric_heat_capacity_MJ_per_m3_K": 1.96, "heat_carriers": {"median_free_path_nm": 20, "median_speed_km_per_s": 2.8, "median_lifetime_ps": 7.7, "percent_of_heat_capacity_that_carries_half_the_heat": 1.6}, "heat_carriers_along_the_best_direction": {"median_speed_km_per_s": 2.3, "median_lifetime_ps": 7.5, "percent_of_heat_capacity_that_carries_half_the_heat": 0.93}, "heat_carriers_along_the_worst_direction": {"median_speed_km_per_s": 2.1, "median_lifetime_ps": 8.5, "percent_of_heat_capacity_that_carries_half_the_heat": 0.61}, "frequency_below_which_heat_is_carried_cm-1": {"50%": 63, "90%": 159}, "percent_of_heat_by_frequency_cm-1": {"0 to 50": 34, "50 to 100": 49, "100 to 150": 6, "150 to 200": 4, "200 to 250": 1, "250 to 300": 0, "300 to 350": 0, "350 to 400": 0, "400 to 450": 1, "over 450": 5}, "percent_of_heat_by_branch": {"1": 16, "2": 24, "3": 27, "4": 10, "5": 6, "6": 1, "7 to 39": 16}, "modes_that_carry_the_most_heat": [{"branch": 3, "at": "q = (1/9, 0, 0)", "equivalent_wavevectors": 6, "frequency_cm-1": 47, "speed_km_per_s": 5.8, "lifetime_ps": 27, "percent_of_heat": 10.6}, {"branch": 3, "at": "q = (0, 1/9, 1/7)", "equivalent_wavevectors": 6, "frequency_cm-1": 50, "speed_km_per_s": 5.4, "lifetime_ps": 15, "percent_of_heat": 4.0}, {"branch": 3, "at": "q = (1/9, 0, 1/7)", "equivalent_wavevectors": 6, "frequency_cm-1": 49, "speed_km_per_s": 5.3, "lifetime_ps": 14, "percent_of_heat": 3.7}, {"branch": 2, "at": "q = (1/9, 0, 0)", "equivalent_wavevectors": 6, "frequency_cm-1": 25, "speed_km_per_s": 2.9, "lifetime_ps": 24, "percent_of_heat": 2.3}, {"branch": 2, "at": "q = (1/9, 1/9, 1/7)", "equivalent_wavevectors": 12, "frequency_cm-1": 47, "speed_km_per_s": 3.1, "lifetime_ps": 12, "percent_of_heat": 1.8}, {"branch": 1, "at": "q = (1/9, 0, 0)", "equivalent_wavevectors": 6, "frequency_cm-1": 18, "speed_km_per_s": 2.5, "lifetime_ps": 22, "percent_of_heat": 1.6}, {"branch": 2, "at": "q = (1/9, 0, 1/7)", "equivalent_wavevectors": 6, "frequency_cm-1": 31, "speed_km_per_s": 3.3, "lifetime_ps": 14, "percent_of_heat": 1.4}, {"branch": 2, "at": "q = (0, 1/9, 1/7)", "equivalent_wavevectors": 6, "frequency_cm-1": 30, "speed_km_per_s": 3.2, "lifetime_ps": 13, "percent_of_heat": 1.3}], "heat_capacity_weighted_anharmonic_linewidth_percent_of_frequency": 2.3, "cubic_forces_at_classical_thermal_displacements_percent_of_harmonic": 16, "four_phonon_percent_of_heat_carrying_phonons_scattering": 14, "tunnelling_percent_of_conductivity": 6}, "ground_state": {"method": "r²SCAN", "program": "dft", "energy_above_hull_meV_per_atom": 0, "magnetic_order": "none"}, "notes_on_the_results": {"notes": ["The conductivity would be 17% higher without four-phonon scattering, and unchanged in the relaxation-time approximation.", "Our own correction for the longest sound waves, which phono3py's mesh samples poorly, gives 12% of the conductivity.", "The grains' walls are taken to scatter every phonon. The conductivity in grains includes 0.23 W/(m K) of tunnelling, which was calculated again with the walls' scattering added to the modes' widths. The values by axis within one grain include tunnelling.", "Tunnelling isn't calculated again for the mean values without four-phonon scattering and with one isotope of each element, but is held at 0.23 W/(m K).", "By the fitted force constants, the lowest optical mode at Γ is 66 cm⁻¹, moving the atoms mostly perpendicular to c, with 74% of its kinetic energy on Sn and 16% on O (16% on O2); and the lowest mode of the waves that double the cell, at A, is 39 cm⁻¹, moving the atoms mostly perpendicular to c, with 62% of its kinetic energy on Sn, 23% on O (20% on O2) and 11% on Si. Under 40 cm⁻¹ the fit can be off by tens of cm⁻¹, and can hide a weak instability. A mode can be low because its atoms are heavy, so these shares needn't show which atom is held most loosely.", "A separate calculation of its harmonic spectrum, by frozen waves, found no imaginary mode at its own wavevectors."]}, "run_times": {"this_property": ["Drawing of randomly displaced supercells: 1 s on 4 vCPUs (AMD EPYC).", "r²SCAN single point, 58 runs: from 6 s (52 atoms, 2×2×2 k-mesh) to 15 s (65 atoms, 2×2×2 k-mesh) on 16 vCPUs (AMD EPYC), summing to 9.0 min.", "r²SCAN single point, 34 runs: from 12 s (39 atoms, 2×2×2 k-mesh) to 36 s (52 atoms, 6 k-points) on 4 vCPUs, summing to 10 min.", "r²SCAN DFPT permittivity and Born charges with their ground state (13 atoms, 48 k-points, further k-points of its own for the field's response): 11 s on 16 vCPUs (AMD EPYC).", "phono3py and FourPhonon, phonon Boltzmann transport with three-phonon scattering and randomly sampled four-phonon processes, after a fit of force constants to given forces (13 atoms, 567 three-phonon q-points): 2.4 min on 16 vCPUs (Intel Xeon).", "Together these used 3.8 vCPU-hours."]}}